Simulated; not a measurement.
{"formula": "ReCl5", "space_group": "P2_1/c", "property": "relaxed structure and formation energy", "method": {"name": "r²SCAN+rVV10", "program": "dft", "known_error": "On crystals of molecules or chains in our tests, it missed measured formation enthalpies by 0.07 eV per atom and volumes by 3% on average. Its competing phases and elements may have used any of our builds. Put on one zero, their energies agreed within 0.13 meV per atom in nine of ten, but about one magnetic run in fifty ended in another state."}, "notes": ["The values with spin–orbit coupling rest on a further run, with no atom moved and the spins started along c. All the others leave it out.", "The hull is built from a list of measured and predicted phases of these elements, in the same method. Most of those were relaxed by a learned potential and then loosely by DFT, which in a few left the potential's cell as it was.", "In our tests the cohesive energies of 22 transition metals missed by 0.4 eV per atom on average, and a compound carries its elements' errors in proportion.", "The states at the Fermi level are averaged over about 0.1 eV.", "The cohesive energy is relative to free atoms, and not to free molecules.", "A label such as Re1 counts that element's sites, in the structure's order.", "The formation energy is relative to hcp Re and Cl₂ molecules.", "Our list of phases has no other structure of this formula, so none was compared.", "The crystal's molecules are separate and have unpaired electrons, so the run could miss a gap that needs those to stay on their own molecules, or the molecules to distort or pair up.", "Without a U, r²SCAN+rVV10 can turn an insulating oxide or halide with moments into a metal.", "The magnetic orders were compared without spin–orbit coupling, which is strong on Re, and can change which is lowest.", "r²SCAN+rVV10 can give a metal moments that are too large, or that the real one lacks, and can choose the wrong order."], "structure": {"cell": {"a": 9.139, "b": 11.33, "c": 11.918, "beta": 108.83}, "sites": [["Re", "4e", 0.1192, 0.1271, 0.3153], ["Re", "4e", 0.3112, 0.6228, 0.2915], ["Cl", "4e", 0.0947, 0.509, 0.1564], ["Cl", "4e", 0.0945, 0.2431, 0.4628], ["Cl", "4e", 0.0972, 0.0091, 0.157], ["Cl", "4e", 0.098, 0.7412, 0.3192], ["Cl", "4e", 0.2924, 0.2457, 0.2767], ["Cl", "4e", 0.2888, 0.5072, 0.4406], ["Cl", "4e", 0.2956, 0.0085, 0.4396], ["Cl", "4e", 0.2934, 0.7441, 0.136], ["Cl", "4e", 0.4827, 0.5024, 0.2527], ["Cl", "4e", 0.488, 0.7398, 0.4183]], "relaxed_in": "r²SCAN+rVV10", "before_relaxation": {"source": "a calculated one from the Materials Project", "space_group": "P2_1/c", "cell": {"a": 9.558, "b": 12.358, "c": 12.877, "beta": 109.81}, "sites": [["Re", "4e", 0.1156, 0.1276, 0.3138], ["Re", "4e", 0.304, 0.624, 0.2921], ["Cl", "4e", 0.0927, 0.5185, 0.1649], ["Cl", "4e", 0.0939, 0.2332, 0.4529], ["Cl", "4e", 0.0954, 0.0214, 0.1644], ["Cl", "4e", 0.096, 0.7341, 0.3122], ["Cl", "4e", 0.2821, 0.2396, 0.2805], ["Cl", "4e", 0.2821, 0.5188, 0.4313], ["Cl", "4e", 0.2851, 0.0165, 0.4307], ["Cl", "4e", 0.287, 0.7316, 0.1441], ["Cl", "4e", 0.4687, 0.5104, 0.2585], ["Cl", "4e", 0.474, 0.7335, 0.4102]]}}, "values": {"formation_energy_eV_per_atom": -0.857, "energy_above_hull_meV_per_atom": 0, "cohesive_energy_eV_per_atom": 3.28, "band_gap_eV": 0.0, "states_at_fermi_level_per_eV_per_atom": 0.49, "unenhanced_sommerfeld_coefficient_mJ_per_K2_per_mol_of_atoms": 1.15, "density_g_per_cm3": 4.13, "volume_Å3_per_atom": 24.33, "magnetic_order": "ferromagnetic", "kind_of_order_is_decided_in_this_method": true, "net_moment_μB_per_formula_unit": 2.0, "formation_energy_with_spin_orbit_eV_per_atom": -0.852, "band_gap_with_spin_orbit_eV": 0.0, "states_at_fermi_level_with_spin_orbit_per_eV_per_atom": 0.45, "dimensions_of_bonding": 0, "is_polar": false, "nearest_neighbours_Å": {"Re–Cl": 2.23}, "neighbours": {"Re1 and Re2": "6 Cl at 2.23 to 2.48 Å [ReCl₆ octahedron, uneven bonds, angles 82 to 96°]", "Cl1 and Cl4": "2 Re at 2.47 to 2.48 Å (97 to 98° apart)", "Cl2, Cl3, Cl5, Cl6, Cl7, Cl8, Cl9 and Cl10": "1 Re at 2.23 to 2.27 Å"}, "shortest_distances_of_other_pairs_Å": {"Re–Re": 3.72}, "lowest_mixture_of_other_formulas": [{"formula": "ReCl6", "space_group": "R-3", "share_of_atoms": 0.583, "formation_energy_eV_per_atom": -0.808, "structure_is_from": "the Materials Project"}, {"formula": "ReCl4", "space_group": "P2/c", "share_of_atoms": 0.417, "formation_energy_eV_per_atom": -0.897, "structure_is_from": "the Materials Project"}], "energy_above_that_mixture_meV_per_atom": -12}, "measured": ["Measured: density 3.9 g/cm³ (monoclinic).", "Measured: density 3.98 g/cm³.", "Measured: formation enthalpy -89 kcal/mol (single crystal, 298 K)."], "notes_on_the_results": {"notes": ["DFT reaches this structure both by itself and after a learned potential has taken the relaxation's first steps. No distortion of lower symmetry was looked for, except any that an order of spins or orbitals brings, so the crystal may be unstable against one.", "Through its 6 Cl, each Re shares an edge with 1 Re.", "The strongest bonds, judged by their lengths, form separate Re₂Cl₁₀ groups, and the shortest contact between those is Cl–Cl at 3.45 Å.", "The relaxed crystal is itself among the listed phases, one from the Materials Project, and the Materials Project or the COD lists a sample in its space group."]}, "run_times": {"relaxation_and_ground_state": ["The learned potential PET-MAD, first guess at the structure, which DFT may not use (48 atoms): 19 s on 4 vCPUs (AMD EPYC).", "r²SCAN+rVV10 single point, 28 runs: from 15 s (48 atoms, 20 k-points, light settings) to 1.8 min (48 atoms, 20 k-points, spin-polarised, light settings) on 16 vCPUs (Intel Xeon), summing to 29 min.", "r²SCAN+rVV10 relaxation, 7 runs (spin-polarised): from 41 s (48 atoms, 16 k-points, 2 steps) to 5.5 min (96 atoms, 24 k-points, 7 steps) on 16 vCPUs (Intel Xeon), summing to 20 min.", "r²SCAN+rVV10 single point with band energies, 2 runs (48 atoms, 72 k-points, spin-polarised): 2.4 min (bands at 20 k-points) and 7.4 min (bands at 98 k-points) on 16 vCPUs (Intel Xeon).", "r²SCAN+rVV10 single point with density of states (48 atoms, 20 k-points, 160-point k-mesh for the density of states, spin-polarised): 2.7 min on 16 vCPUs (Intel Xeon).", "r²SCAN+rVV10+SOC single point with density of states (48 atoms, 20 k-points, 160-point k-mesh for the density of states): 6.9 min on 16 vCPUs (Intel Xeon).", "Together these used 18 vCPU-hours."]}}